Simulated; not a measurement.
{"formula": "Ca2Al2Sn2O9", "space_group": "Pbcn", "property": "refractive index and optical absorption", "method": {"name": "r²SCAN by independent particles, moved to HSE06's gap, without excitons, local fields, phonons or spin–orbit coupling", "program": "dft", "known_error": "In our tests on 54 crystals with direct gaps over 1.2 eV, it missed the refractive index measured below the gap by 3% on average, while Abbe numbers were about a quarter too high, and absorption near the edge was often only half the measured."}, "notes": ["The remaining notes are on the crystal's structure and ground state.", "The gap in r²SCAN is typically 20 to 30% too narrow, by our tests."], "structure": {"cell": {"a": 8.995, "b": 5.5, "c": 14.914}, "sites": [["Ca", "8d", 0.0669, 0.1376, 0.1459], ["Al", "8d", 0.1568, 0.3093, 0.5286], ["Sn", "8d", 0.1554, 0.3661, 0.834], ["O", "4c", 0, 0.4732, 0.25], ["O", "8d", 0.0146, 0.2279, 0.9259], ["O", "8d", 0.1618, 0.3089, 0.4095], ["O", "8d", 0.1674, 0.0353, 0.7723], ["O", "8d", 0.2271, 0.4199, 0.0717]], "relaxed_in": "r²SCAN", "starting_structure": "a measured one from the Crystallography Open Database"}, "values": {"refractive_index_at_long_wavelengths": 1.79, "electronic_permittivity": 3.19, "refractive_index_at_589_nm": 1.81, "refractive_index_at_589_nm_by_polarisation": {"along a": 1.81, "along b": 1.83, "along c": 1.79}, "birefringence_at_long_wavelengths": 0.037, "birefringence_at_589_nm": 0.039, "abbe_number": 47, "onset_of_direct_absorption_at_1_per_μm_eV": 5.13, "onset_above_band_gap_eV": 0.3, "onset_of_direct_absorption_at_10_per_μm_eV": 5.76, "direct_absorption_at_589_nm_per_μm": 0, "efficiency_of_an_ideal_solar_cell_0.5_μm_thick_by_direct_absorption_percent": 0.0}, "ground_state": {"method": "r²SCAN", "program": "dft", "energy_above_hull_meV_per_atom": 0, "magnetic_order": "none"}, "notes_on_the_results": {"notes": ["Every transition is moved up by 1.06 eV, which makes the least direct gap 4.84 eV, as in HSE06. That is also its band gap, to within 0.02 eV.", "The transition across r²SCAN's least direct gap, at Γ, is forbidden or nearly so: its Kane energy 2|p|²/m is under 0.01 eV. The first transition at that point whose mean Kane energy is 1 eV or more lies 0.25 eV higher.", "Some polarisation reaches 1 per μm at 5.09 eV, and at 5.30 eV all of them do, a spread of 0.21 eV. By axis, it is first reached at 5.09 eV along a, 5.30 eV along b and 5.17 eV along c.", "Up to 12 eV, the mean ε₂, smoothed, has a peak of 4.1 at 10.5 eV.", "The onsets share the error of HSE06's gap. In our tests on crystals other than halides to which it gave 4 to 6 eV, HSE06 missed 14 measured band gaps by 0.4 eV on average, nearly always too narrow, and 28 edges of absorption by as much, either way."]}, "run_times": {"this_property": ["HSE06 single point with band energies (60 atoms, 8 k-points, bands at 5 k-points): 54 s on 32 vCPUs (AMD EPYC).", "r²SCAN single point with independent-particle optics, 2 runs (60 atoms, 30 k-points): 42 s (1 k-point for the optics, 138 empty bands) and 16 min (205 empty bands) on 16 vCPUs (AMD EPYC).", "Together these used 4.8 vCPU-hours."]}}